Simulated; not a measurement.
{"formula": "ScRh2Ga3", "space_group": "Cmcm", "property": "relaxed structure and formation energy", "method": {"name": "r²SCAN", "program": "dft", "known_error": "On alloys and other crystals with few anions or none in our tests, it missed measured formation enthalpies by 0.05 eV per atom and volumes by 1.5% on average."}, "notes": ["A learned potential took the relaxation's first steps, and DFT finished it. No distortion of lower symmetry was looked for, except any that an order of spins or orbitals brings, so the crystal may be unstable against one.", "The hull is built from a list of measured and predicted phases of these elements, in the same method. Most of those were relaxed by a learned potential and then loosely by DFT, which in a few left the potential's cell as it was.", "In our tests the cohesive energies of 22 transition metals missed by 0.4 eV per atom on average, and a compound carries its elements' errors in proportion.", "The states at the Fermi level are averaged over about 0.1 eV.", "A label such as Ga1 counts that element's sites, in the structure's order.", "The formation energy is relative to hcp Sc (ferromagnetic in r²SCAN, unlike the real metal; the moments lower it by about 40 meV per atom), fcc Rh and α-Ga.", "Our list of phases has no other structure of this formula, so none was compared."], "structure": {"cell": {"a": 8.946, "b": 7.813, "c": 5.601}, "sites": [["Sc", "4c", 0, 0.1173, 0.25], ["Rh", "8e", 0.2683, 0, 0], ["Ga", "4c", 0, 0.4879, 0.25], ["Ga", "8g", 0.1588, 0.7722, 0.25]], "relaxed_in": "r²SCAN", "before_relaxation": {"source": "a guess, made by putting other elements into a known structure and scaling its cell", "space_group": "Cmcm", "cell": {"a": 9.04, "b": 8.081, "c": 5.477}, "sites": [["Sc", "4c", 0, 0.1152, 0.25], ["Rh", "8e", 0.2688, 0, 0], ["Ga", "4c", 0, 0.4862, 0.25], ["Ga", "8g", 0.1704, 0.7705, 0.25]]}}, "values": {"formation_energy_eV_per_atom": -0.72, "energy_above_hull_meV_per_atom": 97, "cohesive_energy_eV_per_atom": 4.62, "band_gap_eV": 0.0, "states_at_fermi_level_per_eV_per_atom": 0.37, "unenhanced_sommerfeld_coefficient_mJ_per_K2_per_mol_of_atoms": 0.87, "density_g_per_cm3": 7.8, "volume_Å3_per_atom": 16.31, "magnetic_order": "none", "dimensions_of_bonding": 3, "is_polar": false, "nearest_neighbours_Å": {"Rh–Ga": 2.47, "Sc–Ga": 2.9}, "neighbours": {"Sc": "9 Ga at 2.90 to 3.28 Å, 4 Rh at 2.93 Å and 2 Sc at 3.35 Å", "Rh": "6 Ga (2 at 2.47, 2 at 2.50 and 2 at 2.63 Å), 2 Rh at 2.80 Å and 2 Sc at 2.93 Å", "Ga1": "4 Rh at 2.50 Å, 4 Ga (2 at 2.64 and 2 at 2.81 Å) and 1 Sc at 2.90 Å", "Ga2": "4 Rh (2 at 2.47 and 2 at 2.63 Å), 2 Ga at 2.64 and 2.84 Å and 4 Sc (1 at 3.05, 2 at 3.26 and 1 at 3.28 Å) [2 more Ga at 3.26 Å]"}, "lowest_mixture_of_other_formulas": [{"formula": "Sc2Rh3Ga9", "space_group": "C2/c", "share_of_atoms": 0.583, "formation_energy_eV_per_atom": -0.7, "structure_is_from": "Alexandria"}, {"formula": "ScRh2Ga", "space_group": "Fm-3m", "share_of_atoms": 0.25, "formation_energy_eV_per_atom": -1.038, "structure_is_from": "the Materials Project"}, {"formula": "ScRh4Ga3", "space_group": "R-3m", "share_of_atoms": 0.167, "formation_energy_eV_per_atom": -0.897, "structure_is_by_analogy": true}], "energy_above_that_mixture_meV_per_atom": 97}, "notes_on_the_results": {"notes": ["No lower state came from starting with parallel or opposed spins."]}, "run_times": {"relaxation_and_ground_state": ["The learned potential PET-MAD, first guess at the structure, which DFT may not use (12 atoms): 10 s on 4 vCPUs (AMD EPYC).", "r²SCAN single point, 7 runs (12 atoms): from 21 s (180 k-points, light settings) to 2.9 min (180 k-points, spin-polarised, light settings) on 4 vCPUs (AMD EPYC), summing to 8.2 min.", "r²SCAN single point, 5 runs: from 8 s (12 atoms, 500 k-points) to 67 s (24 atoms, 96 k-points, spin-polarised, light settings) on 16 vCPUs, summing to 3.2 min.", "r²SCAN relaxation (12 atoms, 200 k-points, 6 steps): 56 s on 16 vCPUs (AMD EPYC).", "r²SCAN single point with band energies (12 atoms, 240 k-points, bands at 197 k-points): 27 s on 16 vCPUs (AMD EPYC).", "Together these used 1.8 vCPU-hours."]}}